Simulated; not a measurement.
{"formula": "Na2NiO2", "space_group": "Cmc2_1", "property": "Raman spectrum", "method": {"name": "harmonic modes at Γ, from force constants and Born charges by perturbation theory in r²SCAN+U, and Raman tensors by perturbation theory in r²SCAN, with Placzek's formula for a powder's areas at 532 nm and 300 K, off resonance", "program": "The DFT code for the Raman tensors for the vibrations, the Born charges and the permittivity for the crystal's structure, with our own scripts for the modes, their symmetries and their areas", "known_error": "In our tests on 40 insulators, half of 110 measured Raman lines were met within 1.4%, and nine in ten within 7%; the line of largest area was the one that is measured strongest in 8 of 10 crystals (whose spectra we took from memory), and no efficiency was set against a measured one."}, "notes": ["Strongest means of largest area. Widths aren't calculated, and a narrow line may stand taller.", "Only a few kinds of bond are examined in naming a mode's motion, so it may also stretch others.", "Stability away from Γ wasn't calculated.", "The remaining notes are on the crystal's structure and ground state.", "In a compound of low-spin Fe, Co or Ni without moments, the gap in r²SCAN+U can be too wide as well as too narrow."], "caution": "Some of these results are doubtful; see the notes after them.", "structure": {"cell": {"a": 2.811, "b": 10.034, "c": 8.233}, "sites": [["Na", "4a", 0, 0.1041, 0], ["Na", "4a", 0, 0.3501, 0.1781], ["Ni", "4a", 0, 0.3785, 0.8459], ["O", "4a", 0, 0.0199, 0.2578], ["O", "4a", 0, 0.2212, 0.4406]], "relaxed_in": "r²SCAN+U (U = 2.4 eV on Ni)", "starting_structure": "a measured one from the Crystallography Open Database"}, "values": {"lines_allowed_by_symmetry": 27, "strongest_line_cm-1": 484, "strongest_line_percent_of_area": 16, "strongest_line_efficiency_1e-9_per_cm_per_sr": 57, "total_efficiency_1e-9_per_cm_per_sr": 350, "lines": [{"frequency_cm-1": 34, "symmetry": "A2", "area_percent_of_strongest": null, "kinetic_energy_and_motion": "Ni 44%, Na 32%, O 23%"}, {"frequency_cm-1": 119, "symmetry": "A1", "area_percent_of_strongest": 2, "kinetic_energy_and_motion": "Ni 61%, O 25%"}, {"frequency_cm-1": 146, "symmetry": "A2", "area_percent_of_strongest": 61, "kinetic_energy_and_motion": "Na 98%"}, {"frequency_cm-1": 146, "symmetry": "B1", "area_percent_of_strongest": 23, "kinetic_energy_and_motion": "Na 98%"}, {"frequency_cm-1": 157, "symmetry": "B2", "area_percent_of_strongest": 5, "kinetic_energy_and_motion": "Ni 65%, O 27%"}, {"frequency_cm-1": 166, "symmetry": "A2", "area_percent_of_strongest": "<1", "kinetic_energy_and_motion": "Na 68%, Ni 25%"}, {"frequency_cm-1": 170, "symmetry": "B1", "area_percent_of_strongest": 9, "kinetic_energy_and_motion": "Na 67%, Ni 26%"}, {"frequency_cm-1": 175, "symmetry": "A1", "area_percent_of_strongest": 33, "kinetic_energy_and_motion": "Na 90%"}, {"frequency_cm-1": 189, "symmetry": "A1", "area_percent_of_strongest": 2, "kinetic_energy_and_motion": "O 49%, Na 41%"}, {"frequency_cm-1": 207, "symmetry": "B2", "area_percent_of_strongest": 7, "kinetic_energy_and_motion": "Na 91%"}, {"frequency_cm-1": 223, "symmetry": "B2", "area_percent_of_strongest": 8, "kinetic_energy_and_motion": "O 47%, Na 43%"}, {"frequency_cm-1": 238, "symmetry": "A1", "area_percent_of_strongest": 1, "kinetic_energy_and_motion": "Na 77%, O 15%"}, {"frequency_cm-1": 240, "symmetry": "B2", "area_percent_of_strongest": 2, "kinetic_energy_and_motion": "Na 65%, Ni 20%"}, {"frequency_cm-1": 255, "symmetry": "B2", "area_percent_of_strongest": 6, "kinetic_energy_and_motion": "Na 92%"}, {"frequency_cm-1": 282, "symmetry": "A1", "area_percent_of_strongest": 4, "kinetic_energy_and_motion": "Na 85%"}, {"frequency_cm-1": 286, "symmetry": "A1", "area_percent_of_strongest": 27, "kinetic_energy_and_motion": "Na 45%, O 35%, Ni 20%"}, {"frequency_cm-1": 321, "symmetry": "B2", "area_percent_of_strongest": 38, "kinetic_energy_and_motion": "Na 55%, O 38%"}, {"frequency_cm-1": 377, "symmetry": "B2", "area_percent_of_strongest": 3, "kinetic_energy_and_motion": "O 77%"}, {"frequency_cm-1": 382, "symmetry": "A1", "area_percent_of_strongest": 4, "kinetic_energy_and_motion": "O 72%"}, {"frequency_cm-1": 483, "symmetry": "B1", "area_percent_of_strongest": 72, "kinetic_energy_and_motion": "O 99%; stretches Ni–O"}, {"frequency_cm-1": 484, "symmetry": "A2", "area_percent_of_strongest": 100, "kinetic_energy_and_motion": "O 99%; stretches Ni–O"}, {"frequency_cm-1": 539, "symmetry": "A2", "area_percent_of_strongest": 1, "kinetic_energy_and_motion": "O 69%, Ni 30%; stretches Ni–O"}, {"frequency_cm-1": 539, "symmetry": "B1", "area_percent_of_strongest": 3, "kinetic_energy_and_motion": "O 69%, Ni 30%; stretches Ni–O"}, {"frequency_cm-1": 586, "symmetry": "A1", "area_percent_of_strongest": 48, "kinetic_energy_and_motion": "O 89%; stretches Ni–O"}, {"frequency_cm-1": 601, "symmetry": "B2", "area_percent_of_strongest": 79, "kinetic_energy_and_motion": "O 91%; stretches Ni–O"}, {"frequency_cm-1": 603, "symmetry": "A1", "area_percent_of_strongest": 40, "kinetic_energy_and_motion": "O 79%, Ni 21%; stretches Ni–O"}, {"frequency_cm-1": 619, "symmetry": "B2", "area_percent_of_strongest": 43, "kinetic_energy_and_motion": "O 77%, Ni 22%; stretches Ni–O"}], "optical_modes_by_where_symmetry_allows_them": {"Raman": "5A2", "Raman and infrared": "9A1 + 4B1 + 9B2"}, "mean_electronic_permittivity": 3.7}, "ground_state": {"method": "r²SCAN+U", "program": "dft", "energy_above_hull_meV_per_atom": 0, "magnetic_order": "none"}, "notes_on_the_results": {"notes": ["Its lines under 50 cm⁻¹ aren't counted among the strongest, in the shares or in the efficiencies. They lie close to the laser's own line, and their areas go nearly as the inverse square of an unsure frequency. As calculated, and in percent of the strongest line above 50 cm⁻¹, the area is 33 at 34 cm⁻¹.", "The line at 601 cm⁻¹ is 79% as strong as the strongest, so the calculation's error could make them change places.", "A spectrum might not resolve the strongest and the line at 482.8 cm⁻¹. As one line, they would have an efficiency of 98.5 × 10⁻⁹ per cm and steradian, but only vibrations that symmetry makes equal count as one line here.", "In the vibration at 484 cm⁻¹, with the largest move of an atom taken as 0.1 Å, the first-order changes of length include −0.07 to +0.07 Å for Ni–O (1.88 to 1.89 Å long) and −0.07 to +0.07 Å for Na–O (2.28 to 2.52 Å long, and changing most at 2.30).", "For the three strongest lines above 50 cm⁻¹, the sites with at least 15% of the kinetic energy are: O2 (52%) and O1 (47%) in the A2 line at 484 cm⁻¹; O2 (83%) in the B2 line at 601 cm⁻¹; O2 (53%) and O1 (46%) in the B1 line at 483 cm⁻¹. An element's sites are numbered in the structure's order.", "With a least direct gap of only 1.82 eV in r²SCAN, the Raman strengths are rough, and in our test a gap of 1.2 eV gave ZnO the wrong strongest line. They grow fast as a gap narrows, so any error in the gap shows in them, and a laser of 2.33 eV that is near the real gap, or above it, gives other strengths, by resonance.", "Polar modes are given at their transverse frequencies, with only the Raman area that is scattered within about 15 cm⁻¹ of those. Their longitudinal and oblique waves scatter at other frequencies, up to 678 cm⁻¹, and are left out of the lines, the total and the shares.", "The structure was relaxed with older ones. The vibrations, the Born charges and the permittivity have the older ones too."]}, "run_times": {"this_property": ["r²SCAN+U DFPT Γ-point phonons, permittivity and Born charges with their ground state (10 atoms, 144 k-points, further k-points of its own for the field's response): 48 s on 16 vCPUs (Intel Xeon).", "r²SCAN single point, 2 runs (10 atoms): 10 s (96 k-points) and 24 s (432 k-points) on 4 vCPUs (AMD EPYC).", "r²SCAN single point with band energies (10 atoms, 432 k-points, bands at 119 k-points): 9 s on 16 vCPUs (Intel Xeon).", "r²SCAN single point with band energies, 2 runs (10 atoms, 432 k-points): 20 s (bands at 18 k-points) and 23 s (bands at 10 k-points) on 4 vCPUs (Intel Xeon).", "r²SCAN DFPT Raman tensors and χ⁽²⁾ with their ground state (10 atoms, 192 k-points, further k-points of its own for the field's response): 66 s on 16 vCPUs (Intel Xeon).", "Together these used 38 vCPU-minutes."]}}